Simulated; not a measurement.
{"material": "Ni₃Ge on c-BN(110)", "family": "contacts to nitride semiconductors", "design": {"semiconductor": "c-BN", "face": "(110)", "contact": "Ni3Ge"}, "name": "Ni₃Ge on c-BN(110)", "semiconductor": "c-BN", "semiconductor_face": "(110)", "contact": "Ni3Ge", "contact_structure": "Cu₃Au type", "contact_space_group": "Pm-3m", "spin": "none, so any magnetic order is left out", "terminating_element": null, "segregated_element": null, "method": "Periodic cells of alternating semiconductor and contact, each with two interfaces and its own orientation of the contact, which takes the strain. The learned potential PET-MAD chose each cell's endings and arrangement. Our DFT code then relaxed all but the semiconductor's middle in r²SCAN (PAW, 480 eV). A barrier joins r²SCAN's Fermi level to the bulk's HSE06 band edges through the electrostatic potential in that middle, with spin–orbit coupling in the valence edge. It and the interface energy are means of the cell's two interfaces. The interface energy is against the bulk semiconductor and the strained contact, whose strain energy is the learned potential's, at the chemical potentials given, which are in the middle of any range that is left free, and against the pure element for any added atoms. That with no reservoir has each cell at the potentials that favour it least, of those that the two crystals allow. A relaxation has settled once its forces are under 0.12 eV/Å and the next step promises under 0.03 eV, or once they are under 0.35 eV/Å and two steps have gained under 0.03 eV.", "check_against_measurements": {"summary": "This method failed its comparison with measurements on such contacts. Against published electron barriers of 13 contacts on GaN and AlN, it was 1.16 eV off (root mean square), though studies of n-type and p-type layers differ by more than that among themselves. Within one study, the difference between two contacts was 1.00 eV off, which is worse than the 0.42 eV of predicting none. AlGaN₂, BN, most compounds and interface energies are unchecked. That comparison came before the search was made to favour stoichiometric faces, and a rerun of most of its cases was still worse than predicting none. The calculated gaps of GaN and AlN are 3.15 and 5.61 eV, against a measured 3.43 (Liu et al., MRS Proceedings) and 6.02 (Physical Review B 82, 075208, 2010). So these values are this method's, and aren't known to be a real contact's.", "properties": {}}, "notes": ["every interface is clean and at 0 K; the search lets the outer 3 to 4 Å of each crystal mix, which for a reactive metal can take up most or all of the contact, as that may be only 11 Å thick", "the search is short and can miss the lowest arrangement, and the barriers have no image lowering or band bending", "the k-mesh is shifted to leave out the zone's centre, so states at a band's very edge aren't sampled; a negative barrier means that the Fermi level lies in the band, and its size is rough", "VASP supplied the band edges' small steps from the k-mesh to the true extrema, and the spin–orbit shift", "in choosing the cells, any more or less N than a stoichiometric face has was priced at whichever end of the semiconductor's range of chemical potentials favours it least"], "electron_barrier_eV": 3.08, "hole_barrier_eV": 2.7, "hse06_band_gap_eV": 5.78, "interface_energy_J_per_m2": 3.72, "interface_energy_with_no_reservoir_J_per_m2": 3.89, "values_are": "means over the cells", "cells_without_a_result": 0, "barrier_standard_error_eV": 0.19, "barrier_standard_error_is": "from the 0.27 eV by which such a contact's cells usually scatter", "chemical_potentials_against_the_elements_eV": {"B": -1.32, "N": -1.32, "Ni": -0.16, "Ge": -0.49}, "cells": [{"contact_face": "(110)", "contact_strains_percent": [2.3, 2.3], "area_angstrom2": 36.9, "formula": "B64Ge10N64Ni34", "electron_barrier_eV": 3.02, "hole_barrier_eV": 2.76, "interface_energy_J_per_m2": 3.58, "k_mesh": [4, 4, 1], "largest_force_eV_per_angstrom": 0.265, "relaxation_settled": true, "thickest_mixed_layer_angstrom": 0.0, "contact_atoms": 44, "contact_atoms_over_3.6_angstrom_from_the_semiconductors": 28, "structure_from_the_learned_potential": {"lattice_angstrom": [[5.11, 3.613, 0.0], [-5.11, 3.613, 0.0], [1.272, -1.812, 34.814]], "species": ["Ni", "Ni", "Ni", "Ni", "Ni", "Ni", "Ge", "Ge", "Ni", "Ni", "Ni", "Ni", "N", "N", "N", "N", "B", "B", "B", "B", "N", "B", "B", "N", "N", "B", "N", "B", "N", "N", "N", "N", "B", "B", "B", "B", "B", "B", "N", "B", "B", "N", "N", "N", "B", "B", "N", "B", "B", "N", "N", "N", "N", "N", "N", "N", "B", "B", "B", "B", "N", "N", "N", "N", "B", "B", "B", "B", "N", "N", "N", "N", "B", "B", "B", "B", "N", "N", "N", "N", "B", "B", "B", "B", "N", "N", "N", "N", "B", "B", "B", "B", "N", "N", "N", "N", "B", "B", "B", "B", "N", "B", "N", "N", "N", "B", "B", "B", "N", "N", "N", "B", "N", "B", "B", "B", "B", "B", "B", "B", "N", "N", "N", "N", "B", "N", "B", "B", "N", "B", "N", "N", "B", "B", "B", "B", "N", "N", "N", "N", "Ni", "Ni", "Ni", "Ni", "Ge", "Ge", "Ni", "Ni", "Ni", "Ni", "Ni", "Ni", "Ge", "Ge", "Ni", "Ni", "Ni", "Ni", "Ni", "Ni", "Ge", "Ge", "Ni", "Ni", "Ni", "Ni", "Ni", "Ni", "Ge", "Ge", "Ni", "Ni"], "cartesian_positions_angstrom": [[0.008, 2.15, -13.722], [2.537, 2.149, -13.721], [-2.573, 2.149, -13.721], [0.008, 5.763, -13.722], [-1.281, 3.967, -12.551], [3.829, 3.967, -12.551], [-3.836, 3.979, -12.442], [1.274, 3.979, -12.442], [-0.017, 2.152, -11.333], [2.562, 2.153, -11.331], [-0.017, 5.766, -11.334], [-2.548, 2.153, -11.332], [-0.002, 2.642, -9.497], [2.556, 2.632, -9.489], [-0.001, 6.259, -9.499], [-2.556, 2.631, -9.491], [1.273, 1.908, -9.418], [-1.275, 1.902, -9.424], [1.272, 5.521, -9.42], [-1.273, 5.518, -9.426], [-3.833, 4.483, -8.313], [2.554, 3.616, -8.305], [-2.56, 3.61, -8.302], [1.275, 4.481, -8.314], [3.83, 4.481, -8.311], [0.0, 0.003, -8.303], [-1.287, 4.483, -8.313], [-0.006, 3.612, -8.3], [-2.559, 2.698, -7.016], [2.551, 2.699, -7.023], [0.001, 6.312, -7.015], [-0.001, 2.692, -7.011], [-1.282, 1.804, -7.001], [-1.279, 5.42, -7.0], [1.279, 5.415, -7.001], [1.279, 1.801, -7.0], [0.003, 3.603, -5.737], [0.002, -0.006, -5.74], [-1.278, 0.893, -5.744], [2.555, 3.601, -5.741], [-2.558, 3.599, -5.737], [1.278, 0.892, -5.745], [1.277, 4.503, -5.747], [-1.279, 4.503, -5.744], [-1.272, 1.803, -4.457], [1.275, 1.803, -4.462], [-0.0, 6.323, -4.473], [1.275, 5.413, -4.464], [-1.276, 5.416, -4.458], [0.0, 2.71, -4.468], [2.554, 2.705, -4.469], [-2.555, 2.701, -4.467], [1.278, 4.517, -3.194], [-1.278, 4.517, -3.194], [-1.278, 0.903, -3.194], [1.278, 0.903, -3.194], [-2.555, 3.613, -3.194], [0.0, 0.0, -3.194], [0.0, 3.613, -3.194], [2.555, 3.613, -3.194], [-2.555, 2.71, -1.916], [0.0, 6.323, -1.916], [0.0, 2.71, -1.916], [2.555, 2.71, -1.916], [-1.278, 5.42, -1.916], [1.278, 1.807, -1.916], [1.278, 5.42, -1.916], [-1.278, 1.807, -1.916], [-1.278, 4.517, -0.639], [1.278, 0.903, -0.639], [1.278, 4.517, -0.639], [-1.278, 0.903, -0.639], [-5.11, 3.613, -0.639], [2.555, 3.613, -0.639], [-2.555, 3.613, -0.639], [0.0, 3.613, -0.639], [0.0, 6.323, 0.639], [2.555, 2.71, 0.639], [-2.555, 2.71, 0.639], [0.0, 2.71, 0.639], [1.278, 1.807, 0.639], [-1.278, 1.807, 0.639], [-1.278, 5.42, 0.639], [1.278, 5.42, 0.639], [1.278, 0.903, 1.916], [-1.278, 0.903, 1.916], [-1.278, 4.517, 1.916], [1.278, 4.517, 1.916], [2.555, 3.613, 1.916], [0.0, 3.613, 1.916], [-5.11, 3.613, 1.916], [-2.555, 3.613, 1.916], [2.555, 2.71, 3.194], [0.0, 2.71, 3.194], [0.0, 6.323, 3.194], [-2.555, 2.71, 3.194], [-1.278, 1.807, 3.194], [1.278, 5.42, 3.194], [1.278, 1.807, 3.194], [-1.278, 5.42, 3.194], [1.272, 0.903, 4.472], [-0.004, -0.0, 4.459], [1.269, 4.519, 4.472], [-1.282, 0.904, 4.472], [-1.281, 4.516, 4.47], [-0.003, 3.613, 4.456], [-2.558, 3.612, 4.462], [2.548, 3.616, 4.459], [-0.005, 6.323, 5.746], [2.552, 2.711, 5.747], [-0.006, 2.713, 5.745], [1.274, 1.81, 5.736], [-2.561, 2.707, 5.749], [-1.281, 5.417, 5.738], [1.272, 5.418, 5.74], [-1.281, 1.806, 5.739], [-0.009, 0.005, 7.005], [2.547, 3.622, 7.003], [-0.009, 3.621, 7.004], [-2.564, 3.618, 7.001], [1.267, 4.518, 7.022], [-1.289, 4.513, 7.017], [-1.286, 0.904, 7.019], [1.269, 0.902, 7.013], [1.268, 5.436, 8.31], [-0.012, 6.299, 8.314], [-1.285, 5.429, 8.307], [1.267, 1.822, 8.301], [-0.007, 2.689, 8.312], [-1.281, 1.822, 8.307], [-2.561, 2.691, 8.317], [2.547, 2.688, 8.316], [2.55, 3.727, 9.427], [-2.559, 3.73, 9.427], [-0.002, 3.723, 9.43], [-0.009, 0.11, 9.428], [-1.28, 4.46, 9.501], [1.274, 4.463, 9.503], [3.825, 4.465, 9.501], [-3.84, 4.46, 9.494], [-1.271, 3.956, 11.332], [1.26, 3.958, 11.334], [3.838, 3.956, 11.332], [-3.851, 3.958, 11.331], [2.548, 2.169, 12.441], [-2.562, 2.17, 12.441], [-0.008, 2.155, 12.55], [-0.008, 5.769, 12.55], [1.28, 3.953, 13.722], [-1.298, 3.953, 13.721], [-3.83, 3.953, 13.721], [3.812, 3.953, 13.721], [-0.007, 5.757, 14.957], [-0.007, 2.143, 14.957], [-2.562, 2.141, 14.941], [2.548, 2.141, 14.941], [-1.289, 3.949, 16.175], [1.272, 3.949, 16.176], [3.821, 3.949, 16.175], [-3.838, 3.949, 16.175], [2.548, 2.142, 17.407], [-2.562, 2.142, 17.407], [-0.008, 5.756, 17.407], [-0.008, 2.142, 17.407], [-3.839, 3.948, 18.638], [-1.288, 3.948, 18.639], [1.271, 3.948, 18.638], [3.822, 3.948, 18.639], [-0.008, 2.142, 19.858], [-0.008, 5.755, 19.858], [2.546, 2.139, 19.872], [-2.563, 2.139, 19.872]]}, "structure_relaxed_in_r2scan": {"lattice_angstrom": [[5.11, 3.613, 0.0], [-5.11, 3.613, 0.0], [1.278, -1.818, 34.843]], "species": ["Ni", "Ni", "Ni", "Ni", "Ni", "Ni", "Ge", "Ge", "Ni", "Ni", "Ni", "Ni", "N", "N", "N", "N", "B", "B", "B", "B", "N", "B", "B", "N", "N", "B", "N", "B", "N", "N", "N", "N", "B", "B", "B", "B", "B", "B", "N", "B", "B", "N", "N", "N", "B", "B", "N", "B", "B", "N", "N", "N", "N", "N", "N", "N", "B", "B", "B", "B", "N", "N", "N", "N", "B", "B", "B", "B", "N", "N", "N", "N", "B", "B", "B", "B", "N", "N", "N", "N", "B", "B", "B", "B", "N", "N", "N", "N", "B", "B", "B", "B", "N", "N", "N", "N", "B", "B", "B", "B", "N", "B", "N", "N", "N", "B", "B", "B", "N", "N", "N", "B", "N", "B", "B", "B", "B", "B", "B", "B", "N", "N", "N", "N", "B", "N", "B", "B", "N", "B", "N", "N", "B", "B", "B", "B", "N", "N", "N", "N", "Ni", "Ni", "Ni", "Ni", "Ge", "Ge", "Ni", "Ni", "Ni", "Ni", "Ni", "Ni", "Ge", "Ge", "Ni", "Ni", "Ni", "Ni", "Ni", "Ni", "Ge", "Ge", "Ni", "Ni", "Ni", "Ni", "Ni", "Ni", "Ge", "Ge", "Ni", "Ni"], "cartesian_positions_angstrom": [[0.01, 2.213, -13.729], [2.542, 2.213, -13.729], [-2.568, 2.213, -13.73], [0.01, 5.826, -13.729], [-1.279, 4.014, -12.579], [3.831, 4.014, -12.579], [-3.834, 4.023, -12.461], [1.276, 4.023, -12.461], [-0.019, 2.181, -11.346], [2.572, 2.181, -11.346], [-0.019, 5.794, -11.346], [-2.538, 2.181, -11.346], [-0.0, 2.661, -9.491], [2.553, 2.662, -9.493], [0.0, 6.276, -9.493], [-2.557, 2.66, -9.492], [1.277, 1.93, -9.418], [-1.278, 1.92, -9.435], [1.276, 5.543, -9.419], [-1.278, 5.536, -9.435], [-3.828, 4.502, -8.309], [2.559, 3.635, -8.321], [-2.552, 3.634, -8.32], [1.278, 4.497, -8.313], [3.837, 4.497, -8.311], [0.004, 0.024, -8.323], [-1.279, 4.502, -8.31], [-0.004, 3.636, -8.32], [-2.552, 2.714, -7.012], [2.557, 2.712, -7.015], [0.007, 6.33, -7.018], [-0.002, 2.716, -7.012], [-1.277, 1.814, -7.018], [-1.272, 5.433, -7.017], [1.282, 5.429, -7.016], [1.277, 1.819, -7.012], [-0.001, 3.618, -5.743], [0.003, 0.004, -5.748], [-1.275, 0.905, -5.75], [2.558, 3.615, -5.746], [-2.556, 3.613, -5.741], [1.28, 0.906, -5.747], [1.279, 4.516, -5.751], [-1.28, 4.519, -5.75], [-1.278, 1.807, -4.471], [1.278, 1.811, -4.47], [0.001, 6.323, -4.471], [1.279, 5.419, -4.472], [-1.279, 5.422, -4.469], [-0.001, 2.712, -4.468], [2.556, 2.714, -4.467], [-2.555, 2.709, -4.464], [1.278, 4.517, -3.194], [-1.278, 4.517, -3.194], [-1.278, 0.903, -3.194], [1.278, 0.903, -3.194], [-2.555, 3.613, -3.194], [0.0, 0.0, -3.194], [0.0, 3.613, -3.194], [2.555, 3.613, -3.194], [-2.555, 2.71, -1.916], [0.0, 6.323, -1.916], [0.0, 2.71, -1.916], [2.555, 2.71, -1.916], [-1.278, 5.42, -1.916], [1.278, 1.807, -1.916], [1.278, 5.42, -1.916], [-1.278, 1.807, -1.916], [-1.278, 4.517, -0.639], [1.278, 0.903, -0.639], [1.278, 4.517, -0.639], [-1.278, 0.903, -0.639], [-5.11, 3.613, -0.639], [2.555, 3.613, -0.639], [-2.555, 3.613, -0.639], [0.0, 3.613, -0.639], [0.0, 6.323, 0.639], [2.555, 2.71, 0.639], [-2.555, 2.71, 0.639], [0.0, 2.71, 0.639], [1.278, 1.807, 0.639], [-1.278, 1.807, 0.639], [-1.278, 5.42, 0.639], [1.278, 5.42, 0.639], [1.278, 0.903, 1.916], [-1.278, 0.903, 1.916], [-1.278, 4.517, 1.916], [1.278, 4.517, 1.916], [2.555, 3.613, 1.916], [0.0, 3.613, 1.916], [-5.11, 3.613, 1.916], [-2.555, 3.613, 1.916], [2.555, 2.71, 3.194], [0.0, 2.71, 3.194], [0.0, 6.323, 3.194], [-2.555, 2.71, 3.194], [-1.278, 1.807, 3.194], [1.278, 5.42, 3.194], [1.278, 1.807, 3.194], [-1.278, 5.42, 3.194], [1.275, 0.906, 4.469], [0.001, -0.0, 4.468], [1.279, 4.52, 4.469], [-1.274, 0.907, 4.471], [-1.276, 4.516, 4.468], [0.004, 3.616, 4.467], [-2.557, 3.614, 4.472], [2.557, 3.616, 4.471], [0.004, 6.326, 5.748], [2.561, 2.709, 5.747], [0.007, 2.711, 5.743], [1.283, 1.806, 5.751], [-2.552, 2.71, 5.749], [-1.271, 5.418, 5.75], [1.281, 5.42, 5.75], [-1.273, 1.808, 5.753], [0.008, 0.006, 7.019], [2.561, 3.62, 7.015], [0.008, 3.617, 7.016], [-2.546, 3.618, 7.016], [1.283, 4.519, 7.022], [-1.268, 4.516, 7.023], [-1.27, 0.903, 7.023], [1.286, 0.902, 7.023], [1.286, 5.447, 8.324], [0.008, 6.308, 8.317], [-1.267, 5.442, 8.326], [1.286, 1.83, 8.325], [0.011, 2.697, 8.317], [-1.263, 1.83, 8.326], [-2.542, 2.694, 8.32], [2.565, 2.696, 8.32], [2.563, 3.745, 9.424], [-2.546, 3.739, 9.426], [0.009, 3.732, 9.441], [0.005, 0.119, 9.44], [-1.27, 4.472, 9.5], [1.286, 4.476, 9.499], [3.839, 4.477, 9.503], [-3.824, 4.47, 9.498], [-1.255, 3.987, 11.352], [1.264, 3.988, 11.352], [3.854, 3.988, 11.352], [-3.846, 3.987, 11.351], [2.558, 2.215, 12.467], [-2.552, 2.216, 12.467], [0.003, 2.204, 12.583], [0.003, 5.818, 12.583], [1.29, 4.016, 13.735], [-1.287, 4.016, 13.735], [-3.82, 4.016, 13.735], [3.823, 4.016, 13.735], [0.001, 5.813, 14.966], [0.001, 2.2, 14.966], [-2.554, 2.205, 14.966], [2.556, 2.205, 14.966], [-1.273, 4.005, 16.192], [1.273, 4.005, 16.192], [3.837, 4.005, 16.192], [-3.837, 4.005, 16.192], [2.555, 2.199, 17.424], [-2.555, 2.199, 17.424], [-0.0, 5.812, 17.424], [-0.0, 2.198, 17.424], [-3.838, 4.003, 18.656], [-1.274, 4.003, 18.655], [1.272, 4.003, 18.656], [3.836, 4.003, 18.655], [-0.001, 2.195, 19.882], [-0.001, 5.809, 19.882], [2.554, 2.201, 19.882], [-2.556, 2.201, 19.882]]}}, {"contact_face": "(100)", "contact_strains_percent": [2.3, -3.6], "area_angstrom2": 36.9, "formula": "B64Ge12N64Ni42", "electron_barrier_eV": 3.15, "hole_barrier_eV": 2.63, "interface_energy_J_per_m2": 3.85, "k_mesh": [6, 4, 1], "largest_force_eV_per_angstrom": 0.319, "relaxation_settled": true, "thickest_mixed_layer_angstrom": 0.0, "contact_atoms": 54, "contact_atoms_over_3.6_angstrom_from_the_semiconductors": 38, "structure_from_the_learned_potential": {"lattice_angstrom": [[-5.11, 0.0, 0.0], [-2.555, -7.227, 0.0], [1.283, 3.02, 36.711]], "species": ["Ni", "Ni", "Ni", "Ge", "Ge", "Ge", "Ni", "Ni", "Ni", "Ni", "Ni", "Ni", "N", "N", "B", "N", "B", "B", "N", "B", "N", "N", "B", "B", "N", "B", "N", "B", "N", "N", "N", "N", "B", "B", "B", "B", "B", "N", "B", "B", "B", "N", "N", "N", "B", "N", "N", "B", "B", "N", "B", "N", "N", "N", "N", "N", "B", "B", "B", "B", "N", "N", "N", "N", "B", "B", "B", "B", "N", "N", "N", "N", "B", "B", "B", "B", "N", "N", "N", "N", "B", "B", "B", "B", "N", "N", "N", "N", "B", "B", "B", "B", "N", "N", "N", "N", "B", "B", "B", "B", "N", "N", "B", "N", "N", "B", "B", "B", "N", "B", "N", "B", "N", "N", "B", "B", "B", "B", "B", "N", "N", "B", "N", "N", "N", "N", "B", "B", "B", "B", "N", "N", "B", "B", "B", "N", "N", "B", "N", "N", "Ni", "Ni", "Ni", "Ni", "Ni", "Ni", "Ge", "Ge", "Ni", "Ge", "Ni", "Ni", "Ni", "Ni", "Ni", "Ni", "Ni", "Ni", "Ni", "Ni", "Ni", "Ge", "Ge", "Ge", "Ni", "Ni", "Ni", "Ni", "Ni", "Ni", "Ni", "Ni", "Ni", "Ge", "Ge", "Ge", "Ni", "Ni", "Ni", "Ni", "Ni", "Ni"], "cartesian_positions_angstrom": [[-1.284, -3.089, -13.079], [-3.839, -5.573, -13.026], [-3.838, -0.678, -13.02], [-3.837, -3.091, -13.035], [-6.392, -5.556, -13.0], [-1.283, -0.692, -12.999], [-5.134, -4.295, -11.375], [-2.545, -4.295, -11.373], [-5.137, -1.937, -11.273], [-2.545, -1.939, -11.271], [-2.581, -6.695, -11.083], [-5.091, -6.698, -11.081], [-2.56, -0.909, -9.564], [-5.115, -0.903, -9.568], [-1.279, -1.723, -9.499], [-5.109, -4.612, -9.501], [-3.839, -1.71, -9.487], [-3.832, -5.417, -9.495], [-2.556, -4.61, -9.494], [-6.387, -5.394, -9.453], [-3.836, -2.73, -8.328], [-1.269, -2.73, -8.331], [-2.553, -3.609, -8.309], [-5.106, -3.619, -8.316], [-3.832, -6.37, -8.274], [-5.106, -7.233, -8.266], [-6.384, -6.369, -8.271], [-2.554, -7.232, -8.265], [-5.105, -0.93, -7.016], [-5.104, -4.519, -7.017], [-2.554, -0.932, -7.017], [-2.548, -4.524, -7.011], [-1.272, -1.827, -7.011], [-3.83, -1.823, -7.01], [-3.829, -5.422, -7.002], [-6.376, -5.42, -6.995], [-2.552, -7.231, -5.736], [-1.277, -2.719, -5.743], [-2.551, -3.62, -5.733], [-5.109, -7.235, -5.738], [-5.107, -3.619, -5.739], [-3.828, -2.72, -5.748], [-6.384, -6.33, -5.74], [-3.834, -6.333, -5.743], [-1.271, -1.809, -4.461], [-2.549, -0.905, -4.471], [-5.105, -0.904, -4.468], [-3.827, -1.809, -4.464], [-3.829, -5.424, -4.463], [-2.55, -4.526, -4.466], [-6.377, -5.422, -4.46], [-5.103, -4.518, -4.466], [-6.387, -6.323, -3.194], [-3.832, -6.323, -3.194], [-3.832, -2.71, -3.194], [-1.278, -2.71, -3.194], [-5.11, -3.613, -3.194], [-2.555, -3.613, -3.194], [-2.555, 0.0, -3.194], [0.0, 0.0, -3.194], [-5.11, -4.517, -1.916], [-2.555, -4.517, -1.916], [-2.555, -0.903, -1.916], [-5.11, -0.903, -1.916], [-3.832, -1.807, -1.916], [-1.278, -1.807, -1.916], [-3.832, -5.42, -1.916], [-6.387, -5.42, -1.916], [-3.832, -2.71, -0.639], [-1.278, -2.71, -0.639], [-3.832, -6.323, -0.639], [-6.387, -6.323, -0.639], [-2.555, 0.0, -0.639], [0.0, 0.0, -0.639], [-2.555, -3.613, -0.639], [-5.11, -3.613, -0.639], [-2.555, -0.903, 0.639], [-5.11, -0.903, 0.639], [-2.555, -4.517, 0.639], [-5.11, -4.517, 0.639], [-3.832, -5.42, 0.639], [-6.387, -5.42, 0.639], [-1.278, -1.807, 0.639], [-3.832, -1.807, 0.639], [-3.832, -6.323, 1.916], [-6.387, -6.323, 1.916], [-1.278, -2.71, 1.916], [-3.832, -2.71, 1.916], [-2.555, -3.613, 1.916], [-5.11, -3.613, 1.916], [0.0, 0.0, 1.916], [-2.555, 0.0, 1.916], [-2.555, -4.517, 3.194], [-5.11, -4.517, 3.194], [-5.11, -0.903, 3.194], [-2.555, -0.903, 3.194], [-1.278, -1.807, 3.194], [-3.832, -1.807, 3.194], [-6.387, -5.42, 3.194], [-3.832, -5.42, 3.194], [-3.831, -6.323, 4.462], [-6.388, -6.323, 4.464], [-5.108, -7.223, 4.463], [-3.829, -2.716, 4.463], [-1.282, -2.717, 4.466], [-5.109, -3.613, 4.462], [-2.554, -7.223, 4.462], [-2.555, -3.622, 4.464], [-2.557, -0.907, 5.741], [-6.385, -5.425, 5.735], [-2.554, -4.527, 5.748], [-3.83, -5.429, 5.736], [-5.108, -4.525, 5.743], [-5.109, -0.914, 5.734], [-3.83, -1.815, 5.731], [-1.279, -1.812, 5.731], [-5.108, -7.224, 6.997], [-2.554, -7.229, 6.994], [-2.554, -3.628, 7.014], [-6.386, -6.325, 7.012], [-3.832, -6.326, 7.016], [-5.106, -3.624, 7.007], [-1.277, -2.729, 7.016], [-3.83, -2.729, 7.017], [-5.111, -0.942, 8.272], [-2.557, -0.942, 8.272], [-1.277, -1.81, 8.272], [-3.834, -1.81, 8.27], [-3.831, -5.418, 8.316], [-6.391, -5.418, 8.316], [-2.558, -4.529, 8.341], [-5.11, -4.533, 8.324], [-5.11, -7.195, 9.456], [-2.555, -7.215, 9.496], [-2.555, -3.508, 9.499], [-3.833, -6.41, 9.504], [-6.387, -6.411, 9.504], [-5.113, -3.529, 9.503], [-1.278, -2.709, 9.573], [-3.836, -2.711, 9.569], [-1.252, -1.265, 11.082], [-3.853, -1.264, 11.08], [-6.369, -3.732, 11.277], [-3.852, -3.733, 11.276], [-3.843, -6.089, 11.377], [-6.361, -6.085, 11.376], [-5.109, -2.485, 12.999], [-2.552, -0.124, 13.0], [-2.556, -2.471, 13.02], [-2.553, -4.884, 13.038], [-5.108, -0.14, 13.026], [-5.11, -4.882, 13.085], [-3.825, -3.695, 14.817], [-1.28, -1.297, 14.806], [-6.393, -6.117, 14.797], [-3.827, -6.116, 14.797], [-6.395, -3.694, 14.818], [-3.83, -1.297, 14.807], [-5.11, -4.912, 16.575], [-2.555, -2.492, 16.59], [-5.11, -0.093, 16.58], [-2.554, -4.91, 16.581], [-5.109, -2.499, 16.583], [-2.554, -0.089, 16.579], [-3.833, -3.704, 18.352], [-1.277, -1.294, 18.36], [-6.389, -6.114, 18.355], [-3.832, -6.113, 18.355], [-6.387, -3.704, 18.352], [-3.834, -1.294, 18.36], [-5.11, -4.906, 20.121], [-2.555, -2.504, 20.13], [-5.11, -0.092, 20.137], [-2.554, -4.909, 20.129], [-5.109, -2.5, 20.134], [-2.554, -0.094, 20.132], [-3.836, -3.709, 21.903], [-1.284, -1.302, 21.916], [-6.381, -6.107, 21.896], [-3.84, -6.106, 21.896], [-6.386, -3.709, 21.904], [-3.829, -1.302, 21.916]]}, "structure_relaxed_in_r2scan": {"lattice_angstrom": [[-5.11, 0.0, 0.0], [-2.555, -7.227, 0.0], [1.283, 3.026, 36.757]], "species": ["Ni", "Ni", "Ni", "Ge", "Ge", "Ge", "Ni", "Ni", "Ni", "Ni", "Ni", "Ni", "N", "N", "B", "N", "B", "B", "N", "B", "N", "N", "B", "B", "N", "B", "N", "B", "N", "N", "N", "N", "B", "B", "B", "B", "B", "N", "B", "B", "B", "N", "N", "N", "B", "N", "N", "B", "B", "N", "B", "N", "N", "N", "N", "N", "B", "B", "B", "B", "N", "N", "N", "N", "B", "B", "B", "B", "N", "N", "N", "N", "B", "B", "B", "B", "N", "N", "N", "N", "B", "B", "B", "B", "N", "N", "N", "N", "B", "B", "B", "B", "N", "N", "N", "N", "B", "B", "B", "B", "N", "N", "B", "N", "N", "B", "B", "B", "N", "B", "N", "B", "N", "N", "B", "B", "B", "B", "B", "N", "N", "B", "N", "N", "N", "N", "B", "B", "B", "B", "N", "N", "B", "B", "B", "N", "N", "B", "N", "N", "Ni", "Ni", "Ni", "Ni", "Ni", "Ni", "Ge", "Ge", "Ni", "Ge", "Ni", "Ni", "Ni", "Ni", "Ni", "Ni", "Ni", "Ni", "Ni", "Ni", "Ni", "Ge", "Ge", "Ge", "Ni", "Ni", "Ni", "Ni", "Ni", "Ni", "Ni", "Ni", "Ni", "Ge", "Ge", "Ge", "Ni", "Ni", "Ni", "Ni", "Ni", "Ni"], "cartesian_positions_angstrom": [[-1.283, -3.105, -13.11], [-3.84, -5.622, -13.064], [-3.835, -0.698, -13.02], [-3.839, -3.127, -13.035], [-6.394, -5.574, -13.004], [-1.282, -0.719, -13.011], [-5.141, -4.309, -11.389], [-2.549, -4.313, -11.386], [-5.126, -1.956, -11.282], [-2.537, -1.957, -11.278], [-2.595, -6.699, -11.1], [-5.088, -6.695, -11.099], [-2.558, -0.881, -9.585], [-5.109, -0.878, -9.589], [-1.277, -1.705, -9.524], [-5.112, -4.582, -9.506], [-3.835, -1.688, -9.51], [-3.835, -5.397, -9.508], [-2.554, -4.589, -9.499], [-6.384, -5.373, -9.461], [-3.833, -2.702, -8.339], [-1.274, -2.704, -8.339], [-2.555, -3.593, -8.334], [-5.107, -3.596, -8.339], [-3.829, -6.346, -8.28], [-5.104, -7.211, -8.284], [-6.386, -6.347, -8.277], [-2.556, -7.212, -8.288], [-5.103, -0.911, -7.024], [-5.106, -4.507, -7.021], [-2.557, -0.911, -7.019], [-2.552, -4.509, -7.019], [-1.276, -1.805, -7.028], [-3.83, -1.811, -7.024], [-3.83, -5.414, -7.02], [-6.384, -5.412, -7.014], [-2.552, -7.228, -5.749], [-1.277, -2.702, -5.747], [-2.549, -3.606, -5.752], [-5.109, -7.222, -5.748], [-5.113, -3.606, -5.752], [-3.83, -2.711, -5.744], [-6.389, -6.319, -5.739], [-3.828, -6.322, -5.742], [-1.276, -1.804, -4.469], [-2.552, -0.902, -4.474], [-5.11, -0.901, -4.473], [-3.832, -1.802, -4.469], [-3.832, -5.415, -4.468], [-2.554, -4.51, -4.473], [-6.385, -5.413, -4.466], [-5.108, -4.508, -4.47], [-6.387, -6.323, -3.194], [-3.832, -6.323, -3.194], [-3.832, -2.71, -3.194], [-1.278, -2.71, -3.194], [-5.11, -3.613, -3.194], [-2.555, -3.613, -3.194], [-2.555, 0.0, -3.194], [0.0, 0.0, -3.194], [-5.11, -4.517, -1.916], [-2.555, -4.517, -1.916], [-2.555, -0.903, -1.916], [-5.11, -0.903, -1.916], [-3.832, -1.807, -1.916], [-1.278, -1.807, -1.916], [-3.832, -5.42, -1.916], [-6.387, -5.42, -1.916], [-3.832, -2.71, -0.639], [-1.278, -2.71, -0.639], [-3.832, -6.323, -0.639], [-6.387, -6.323, -0.639], [-2.555, 0.0, -0.639], [0.0, 0.0, -0.639], [-2.555, -3.613, -0.639], [-5.11, -3.613, -0.639], [-2.555, -0.903, 0.639], [-5.11, -0.903, 0.639], [-2.555, -4.517, 0.639], [-5.11, -4.517, 0.639], [-3.832, -5.42, 0.639], [-6.387, -5.42, 0.639], [-1.278, -1.807, 0.639], [-3.832, -1.807, 0.639], [-3.832, -6.323, 1.916], [-6.387, -6.323, 1.916], [-1.278, -2.71, 1.916], [-3.832, -2.71, 1.916], [-2.555, -3.613, 1.916], [-5.11, -3.613, 1.916], [0.0, 0.0, 1.916], [-2.555, 0.0, 1.916], [-2.555, -4.517, 3.194], [-5.11, -4.517, 3.194], [-5.11, -0.903, 3.194], [-2.555, -0.903, 3.194], [-1.278, -1.807, 3.194], [-3.832, -1.807, 3.194], [-6.387, -5.42, 3.194], [-3.832, -5.42, 3.194], [-3.833, -6.318, 4.468], [-6.386, -6.321, 4.467], [-5.109, -7.223, 4.467], [-3.832, -2.714, 4.472], [-1.277, -2.715, 4.475], [-5.109, -3.614, 4.469], [-2.556, -7.221, 4.466], [-2.556, -3.615, 4.47], [-2.558, -0.907, 5.742], [-6.387, -5.418, 5.747], [-2.554, -4.517, 5.748], [-3.832, -5.42, 5.751], [-5.11, -4.519, 5.742], [-5.106, -0.901, 5.738], [-3.836, -1.815, 5.748], [-1.273, -1.807, 5.748], [-5.109, -7.218, 7.016], [-2.555, -7.223, 7.018], [-2.555, -3.615, 7.027], [-6.389, -6.317, 7.015], [-3.828, -6.316, 7.022], [-5.109, -3.62, 7.023], [-1.276, -2.721, 7.02], [-3.833, -2.721, 7.023], [-5.11, -0.928, 8.279], [-2.555, -0.924, 8.281], [-1.276, -1.796, 8.285], [-3.834, -1.795, 8.285], [-3.835, -5.401, 8.334], [-6.386, -5.401, 8.332], [-2.556, -4.513, 8.343], [-5.109, -4.512, 8.337], [-5.109, -7.177, 9.463], [-2.557, -7.204, 9.507], [-2.553, -3.5, 9.514], [-3.834, -6.388, 9.503], [-6.387, -6.39, 9.502], [-5.111, -3.517, 9.524], [-1.281, -2.691, 9.586], [-3.829, -2.694, 9.583], [-1.254, -1.267, 11.094], [-3.867, -1.271, 11.093], [-6.366, -3.754, 11.281], [-3.847, -3.755, 11.282], [-3.854, -6.106, 11.387], [-6.367, -6.108, 11.386], [-5.11, -2.514, 13.009], [-2.554, -0.145, 13.003], [-2.555, -2.496, 13.018], [-2.555, -4.924, 13.034], [-5.112, -0.19, 13.059], [-5.111, -4.901, 13.108], [-3.826, -3.718, 14.83], [-1.283, -1.325, 14.831], [-6.392, -6.143, 14.807], [-3.828, -6.143, 14.807], [-6.399, -3.719, 14.828], [-3.825, -1.324, 14.828], [-5.113, -4.941, 16.592], [-2.556, -2.522, 16.617], [-5.108, -0.117, 16.597], [-2.556, -4.934, 16.593], [-5.11, -2.524, 16.599], [-2.555, -0.118, 16.593], [-3.834, -3.73, 18.374], [-1.275, -1.318, 18.382], [-6.39, -6.14, 18.375], [-3.832, -6.14, 18.372], [-6.386, -3.729, 18.374], [-3.834, -1.318, 18.385], [-5.11, -4.935, 20.137], [-2.553, -2.523, 20.154], [-5.113, -0.117, 20.165], [-2.555, -4.932, 20.154], [-5.11, -2.525, 20.161], [-2.556, -0.115, 20.162], [-3.838, -3.731, 21.92], [-1.282, -1.322, 21.947], [-6.38, -6.124, 21.927], [-3.843, -6.125, 21.928], [-6.379, -3.73, 21.924], [-3.828, -1.322, 21.946]]}}], "notes_on_the_results": {"notes": ["the search could add or remove atoms at the chemical potentials given, as if from a reservoir, and the interface energy includes what that gained; had the two crystals been their only source, with pure elements left over, the same cells would give 3.89 J/m², or less if those elements reacted in turn"]}, "run_times": ["structure search with the learned potential PET-MAD, 3 runs (172 to 258 atoms): 988 to 1,388 s each on 16 vCPUs (AMD EPYC).", "r²SCAN relaxation in our DFT code, 2 runs (172 to 182 atoms): 121 to 357 s each on 16 vCPUs (AMD EPYC).", "r²SCAN single point in our DFT code (172 atoms): 424 s on 16 vCPUs (AMD EPYC).", "r²SCAN single point in our DFT code (182 atoms): 310 s on 16 vCPUs (AMD EPYC)."]}